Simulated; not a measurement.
{"formula": "Mg2ZnSeS2", "space_group": "Cmc2_1", "property": "point defect", "of": {"defect": "S vacancy"}, "method": {"name": "HSE06 supercell at one k-point, with the atoms held where r²SCAN left them after a search in PBEsol, and corrected for its size", "program": "VASP 6.6.1, with our DFT code for the band gap and the permittivities, and pydefect 0.10.1 for the correction", "known_error": "Seven anion vacancies' levels were 0.5 eV from measured ones on average."}, "notes": ["Charges from +2 to −2 were calculated, in a supercell of 48 atoms whose images lie 9.6 Å apart. There, at one mean-value k-point, away from Γ, VASP relaxed 15 defect structures with PBEsol, and then, with r²SCAN, the best at each charge that the defect held. A relaxation stops, often at its first step in the second functional, once it is predicted to gain under 4 meV more in the first or 8 meV in the second, and that gain is counted. One that runs out of steps may have up to 50 meV left. The size correction (after Kumagai and Oba) uses a static permittivity of 7.0 to 7.6 by axis.", "Only the nearest neighbours are listed, so longer bonds may be left out.", "The remaining notes are on the crystal's structure and ground state.", "The gap in r²SCAN is typically 20 to 30% too narrow, by our tests."], "caution": "Some of these results are doubtful; see the notes after them.", "structure": {"cell": {"a": 11.991, "b": 6.971, "c": 6.532}, "sites": [["Mg", "8b", 0.1706, 0.1625, 0], ["Zn", "4a", 0, 0.3251, 0.4845], ["Se", "4a", 0, 0.3421, 0.8607], ["S", "8b", 0.163, 0.1692, 0.3759]], "relaxed_in": "r²SCAN", "starting_structure": "a calculated one from the Alexandria database"}, "values": {"host_band_gap_eV": 3.81, "stable_charges": [2, 0, -1], "transition_levels": [{"charges": "+2/0", "above_valence_band_eV": 1.93, "below_conduction_band_eV": 1.88}, {"charges": "0/-1", "above_valence_band_eV": 3.77, "below_conduction_band_eV": 0.04}]}, "ground_state": {"method": "r²SCAN", "program": "our DFT code", "energy_above_hull_meV_per_atom": 36, "magnetic_order": "none"}, "notes_on_the_results": {"notes": ["VASP then ran HSE06 on five of the defect's structures and on the perfect cell, with the atoms held. Those are the states that were stable in r²SCAN or might become so, and the hybrid hasn't tested any other charge. The valence-band top is the perfect cell's highest level, moved by r²SCAN's step from its k-point to the true top, and the gap of 3.8 eV is HSE06's by our DFT code.", "As the Fermi level rises through the gap, the defect's charge goes from +2 to 0, then −1. (+2/0) lies 1.93 eV above the valence-band top and 1.88 eV below the conduction-band bottom. It takes more than one electron at once (negative U), and there the charge +1 lies 0.23 eV higher. (0/−1) lies 3.77 eV above the valence-band top and 0.04 eV below the conduction-band bottom.", "Counting from the valence-band top, the study from r²SCAN's energies, in the same gap, has (+2/0) at 1.90 eV; (0/−1) at 3.70 eV.", "At a charge of +2, one Mg atom nearby moves 1.1 Å away from the site, and then has 3 S at 2.38 to 2.81 Å and 1 Se at 2.48 Å, while 2 other Mg atoms move 0.6 Å away from the site. At a charge of 0, its nearest Zn (at first 2.35 Å away) moves about 0.55 Å inwards, and its 3 nearest Mg (at first 2.45 Å away) move about 0.15 Å inwards. At a charge of −1, with one unpaired electron and 51% of the atoms' spin on one Zn and two Mg, its nearest Zn (at first 2.35 Å away) moves about 0.6 Å inwards, and its 3 nearest Mg (at first 2.45 Å away) move about 0.3 Å inwards.", "The level (0/−1) lies so near the conduction-band bottom that the charge −1 may not be stable. HSE06 often makes so wide a gap too narrow, by a few tenths of an eV or, in the widest, by over 2 eV, so levels may lie further from one edge or both than is given, and one just inside the true gap may be missed."]}, "run_times": {"this_property": ["Our DFT code, r²SCAN single point (12 atoms, 36 k-points): 14 s on 4 vCPUs (Intel Xeon Platinum 8259CL).", "Our DFT code, HSE06 single point (12 atoms, 3×3×3 k-mesh): 29 s on 16 vCPUs (AMD EPYC).", "Our DFT code, r²SCAN single point with band energies (12 atoms, 105 k-points, bands at 4 k-points): 11 s on 4 vCPUs (Intel Xeon 6975P-C).", "Our DFT code, r²SCAN DFPT Γ-point phonons, permittivity and Born charges with their ground state (12 atoms, 36 k-points, further k-points of its own for the field's response): 39 s on 16 vCPUs (AMD EPYC).", "pydefect, finite-size charge corrections, 18 runs: 2 to 3 s each on 4 vCPUs, summing to 40 s.", "Its runs, timed or not, include those on the perfect crystal, and the semilocal search for the defect's structures."]}}